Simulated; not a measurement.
{"formula": "IrS4", "space_group": "P2_1/c", "property": "lattice thermal conductivity", "of": {"temperature_K": 600}, "method": {"name": "the phonons' Boltzmann equation with three-phonon, four-phonon and isotope scattering but none by electrons, and wave-like tunnelling between branches, on forces from r²SCAN+rVV10", "program": "The DFT code, phono3py 4.13 and FourPhonon 1.3, with our own scripts for the force constants", "known_error": "In our test on six metals, against the lattice's part in published calculations that have the electrons' scattering, three came within 15% and three were about 2 to 4 times too high, and four carbides and nitrides that we checked for their high values were 4 to 9 times too high."}, "notes": ["The conductivity is a mean over directions, for the perfect lattice as it is at 0 K, whether or not that survives to this temperature.", "The force constants were fitted to the forces in 142 randomly displaced supercells, without the long-range forces of Born charges, which need a gap.", "Across weak bonds the value is the least sure: in three layered crystals, other random supercells moved it by 11 to 24%, and the ratio of the best direction to the worst by up to 37%.", "The strongest bonds set the cubic forces' share, which says little of a loosely held atom.", "The carriers' medians are weighted by the heat that each mode carries, and that of the free path needn't be the product of the other two. These medians follow whichever modes still carry the heat, so more scattering can raise them.", "The carriers' speed along a direction is only its part that way, and the figures that name no direction are of the mean.", "Branches are counted from the lowest at each wavevector.", "The phonons' mesh has 1,053 wavevectors, and a listed mode's share of the heat is that of all its equivalent wavevectors together. The modes nearest Γ also stand for the longer waves that the mesh misses, so their shares, and those of the lowest frequencies, depend on the mesh.", "Tunnelling between branches is in the conductivity, and is left out of the shares of the heat and of the medians.", "The grains' walls are taken to scatter every phonon. The values by axis within one grain include tunnelling.", "An element's sites are numbered in the order in which the structure lists them.", "The heat capacity and the diffusivity too are the vibrations' alone.", "The supercells' electrons are smeared by 0.2 eV, which weakens any anomaly that comes from the Fermi surface.", "Wavevectors q are in the reciprocal axes of the conventional cell.", "The values leave out spin–orbit coupling."], "caution": "Some of these results are doubtful; see the notes after them.", "values": {"conductivity_W_per_m_K": 6.4, "conductivity_by_axis_W_per_m_K": {"a": 2.9, "b": 8.2, "c": 9.9}, "principal_conductivities_W_per_m_K": [0.9, 8.2, 9.9], "isotopically_pure_conductivity_W_per_m_K": 6.4, "conductivity_in_100_nm_grains_W_per_m_K": 3.9, "conductivity_by_axis_within_one_100_nm_grain_W_per_m_K": {"a": 1.9, "b": 5.0, "c": 6.4}, "frequency_below_which_heat_is_carried_in_100_nm_grains_cm-1": {"50%": 58, "90%": 121}, "percent_of_heat_by_the_lowest_three_branches_in_100_nm_grains": 78, "lattice_thermal_diffusivity_mm2_per_s": 3.0, "isochoric_heat_capacity_MJ_per_m3_K": 2.14, "heat_carriers": {"median_free_path_nm": 51, "median_speed_km_per_s": 2.9, "median_lifetime_ps": 17, "percent_of_heat_capacity_that_carries_half_the_heat": 1.2}, "heat_carriers_along_the_best_direction": {"median_speed_km_per_s": 2.8, "median_lifetime_ps": 13, "percent_of_heat_capacity_that_carries_half_the_heat": 0.85}, "heat_carriers_along_the_worst_direction": {"median_speed_km_per_s": 1.3, "median_lifetime_ps": 38, "percent_of_heat_capacity_that_carries_half_the_heat": 0.11}, "frequency_below_which_heat_is_carried_cm-1": {"50%": 43, "90%": 99}, "percent_of_heat_by_frequency_cm-1": {"0 to 40": 39, "40 to 60": 27, "60 to 80": 16, "80 to 100": 8, "100 to 120": 3, "120 to 140": 3, "over 140": 4}, "percent_of_heat_by_branch": {"1": 24, "2": 30, "3": 31, "4": 5, "5": 4, "6": 1, "7 to 30": 4}, "modes_that_carry_the_most_heat": [{"branch": 3, "at": "q = (1/9, 1/13, 0)", "equivalent_wavevectors": 4, "frequency_cm-1": 30, "speed_km_per_s": 4.8, "lifetime_ps": 52, "percent_of_heat": 2.6}, {"branch": 3, "at": "q = (0, 1/13, 0)", "equivalent_wavevectors": 2, "frequency_cm-1": 29, "speed_km_per_s": 5.1, "lifetime_ps": 68, "percent_of_heat": 2.2}, {"branch": 3, "at": "q = (0, 0, 1/9)", "equivalent_wavevectors": 2, "frequency_cm-1": 30, "speed_km_per_s": 5.0, "lifetime_ps": 54, "percent_of_heat": 1.9}, {"branch": 3, "at": "q = (1/9, 0, −1/9)", "equivalent_wavevectors": 2, "frequency_cm-1": 30, "speed_km_per_s": 5.0, "lifetime_ps": 52, "percent_of_heat": 1.8}, {"branch": 2, "at": "q = (0, 1/13, 1/9)", "equivalent_wavevectors": 4, "frequency_cm-1": 26, "speed_km_per_s": 3.1, "lifetime_ps": 73, "percent_of_heat": 1.6}, {"branch": 2, "at": "q = (1/9, 1/13, −1/9)", "equivalent_wavevectors": 4, "frequency_cm-1": 25, "speed_km_per_s": 3.1, "lifetime_ps": 71, "percent_of_heat": 1.5}, {"branch": 3, "at": "q = (1/9, 1/13, −1/9)", "equivalent_wavevectors": 4, "frequency_cm-1": 42, "speed_km_per_s": 5.1, "lifetime_ps": 26, "percent_of_heat": 1.5}, {"branch": 3, "at": "q = (0, 1/13, 1/9)", "equivalent_wavevectors": 4, "frequency_cm-1": 42, "speed_km_per_s": 5.1, "lifetime_ps": 24, "percent_of_heat": 1.4}], "heat_capacity_weighted_anharmonic_linewidth_percent_of_frequency": 2.9, "cubic_forces_at_classical_thermal_displacements_percent_of_harmonic": 21, "four_phonon_percent_of_heat_carrying_phonons_scattering": 7, "tunnelling_percent_of_conductivity": 2}, "structure": {"cell": {"a": 7.002, "b": 4.664, "c": 6.499, "beta": 118.69}, "sites": [["Ir", "2a", 0, 0, 0], ["S", "4e", 0.1947, 0.171, 0.8129], ["S", "4e", 0.2854, 0.6764, 0.1893]], "relaxed_in": "r²SCAN+rVV10", "starting_structure": "a calculated one from the Alexandria database"}, "ground_state": {"method": "r²SCAN+rVV10", "program": "dft", "energy_above_hull_meV_per_atom": 57, "magnetic_order": "none"}, "notes_on_the_results": {"notes": ["Its phonons live so long that scattering by electrons, which is left out, may well dominate. So the conductivity may be several times too high, and fall too fast with temperature.", "The direction of the lowest principal value lies along the normal to b and c.", "In r²SCAN+rVV10 the crystal has no gap, or one of under 0.1 eV. Heat that electrons carry, which is most of a good metal's, is left out, and so is their scattering of phonons. In our test, InAs, InSb and black phosphorus, whose calculated gaps are under 0.1 eV, came within 13% of their measured conductivities. Cu, TiC and θ-TaN came within 15% of the lattice's part in published calculations that have that scattering, but W was 4 times as high. Al was about 2 to 3.5 times as high as published even without it. TiN, HfN, TaC and NbC, which were checked for their high values, were 4 to 9 times as high as published lattice parts.", "The conductivity would be 8% higher without four-phonon scattering, and 5% lower in the relaxation-time approximation.", "Our own correction for the longest sound waves, which phono3py's mesh samples poorly, gives 9% of the conductivity.", "By the fitted force constants, the lowest optical mode at Γ is 98 cm⁻¹, with 83% of its kinetic energy on Ir and 17% on S (14% on S2); and the lowest mode of the waves that double the cell, at q = (1/2, 0, 0), is 17 cm⁻¹, moving the atoms mostly along b, with 60% of its kinetic energy on Ir and 40% on S (20% on S1 and 20% on S2). Under 40 cm⁻¹ the fit can be off by tens of cm⁻¹, and can hide a weak instability. A mode can be low because its atoms are heavy, so these shares needn't show which atom is held most loosely.", "A separate calculation of its harmonic spectrum, by frozen waves, found no imaginary mode at its own wavevectors.", "The remaining notes are on the crystal's structure and ground state.", "The crystal's relaxation moved far from the starting structure."]}, "run_times": {"this_property": ["Drawing of randomly displaced supercells: 1 s on 4 vCPUs (AMD EPYC).", "r²SCAN+rVV10 single point, 146 runs: from 10 s (30 atoms, 3×3×3 k-mesh) to 34 s (40 atoms, 48 k-points) on 16 vCPUs (AMD EPYC), summing to 46 min.", "phono3py and FourPhonon, phonon Boltzmann transport with three-phonon scattering and randomly sampled four-phonon processes, after a fit of force constants to given forces (10 atoms, 1,053 three-phonon q-points): 9.0 min on 16 vCPUs (AMD EPYC).", "Together these used 15 vCPU-hours."]}}